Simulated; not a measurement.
{"formula": "MgV2Co3Sb3", "space_group": "Cc", "property": "refractive index and optical absorption", "method": {"name": "r²SCAN by independent particles, moved to HSE06's gap, without excitons, local fields, phonons or spin–orbit coupling", "program": "dft", "known_error": "In our tests on 54 crystals with direct gaps over 1.2 eV, it missed the refractive index measured below the gap by 3% on average, while Abbe numbers were about a quarter too high, and absorption near the edge was often only half the measured."}, "notes": ["If p, d or f levels of Sb form a band edge, spin–orbit coupling mixes them, which can brighten a weak or forbidden transition, though not one that parity forbids.", "The onsets share the error of HSE06's gap. In our tests on eight compounds of Cr, Fe, Co or Ni without moments, HSE06's gap was always wider than the measured one, by 0.5 to 2.3 eV, about as much as it lay above plain r²SCAN's.", "Coordinates of k are in the reciprocal axes of the conventional cell."], "caution": "The crystal's structure or ground state is in some doubt; see the notes after the results.", "structure": {"cell": {"a": 7.123, "b": 12.322, "c": 7.137, "beta": 109.56}, "sites": [["Mg", "4a", 0, 0.0841, 0], ["V", "4a", 0.0009, 0.2497, 0.4914], ["V", "4a", 0.4909, 0.0842, 0.4917], ["Co", "4a", 0.1033, 0.416, 0.3605], ["Co", "4a", 0.1278, 0.2599, 0.8604], ["Co", "4a", 0.1396, 0.0962, 0.3879], ["Sb", "4a", 0.2414, 0.0825, 0.7526], ["Sb", "4a", 0.2505, 0.2542, 0.2382], ["Sb", "4a", 0.2506, 0.4207, 0.7409]], "relaxed_in": "r²SCAN", "starting_structure": "a calculated one from the Open Quantum Materials Database"}, "values": {"refractive_index_at_long_wavelengths": 4.4, "electronic_permittivity": 19.3, "refractive_index_at_589_nm": 5.92, "refractive_index_at_589_nm_by_polarisation": {"at 5° from a": 5.78, "nearly perpendicular to the ab plane": 5.94, "along b": 6.05}, "birefringence_at_long_wavelengths": 0.009, "birefringence_at_589_nm": 0.273, "abbe_number": null, "onset_of_direct_absorption_at_1_per_μm_eV": 1.57, "onset_above_band_gap_eV": 0.22, "onset_of_direct_absorption_at_10_per_μm_eV": 1.76, "direct_absorption_at_589_nm_per_μm": 49, "efficiency_of_an_ideal_solar_cell_0.5_μm_thick_by_direct_absorption_percent": 26.9}, "ground_state": {"method": "r²SCAN", "program": "dft", "energy_above_hull_meV_per_atom": 0, "magnetic_order": "none"}, "notes_on_the_results": {"notes": ["Every transition is moved up by 0.51 eV, which makes the least direct gap 1.35 eV, as in HSE06. That is also its band gap, to within 0.02 eV.", "The transition across r²SCAN's least direct gap, at the zone-boundary point k = (0, 1, 0), is weak: its Kane energy 2|p|²/m is 0.02 eV, as a mean over polarisations. The first transition at that point whose mean Kane energy is 1 eV or more lies 2.28 eV higher.", "The polarisations' onsets lie close together: their spread, from where one reaches 1 per μm to where all do, is 0.08 eV.", "Up to 8 eV, the mean ε₂, smoothed by 0.1 eV, has peaks of 30 at 2.4 eV and 12 at 5.4 eV.", "Light of 589 nm lies above the direct gap, so the index there is the real part of a complex one, which we haven't tested and which can change fast with the wavelength. The mean index doesn't rise from 656 nm to 486, where it is 6.39 and 4.69, so it has no Abbe number.", "Sunlight (AM1.5G) offers 34.9 mA/cm² above the band gap of 1.34 eV, of which a film 500 nm thick on a mirror, with no reflection at its front, absorbs 28.1. With only the radiative loss of a perfect absorber with that gap, a film's efficiency would be 26.9%.", "The remaining notes are on the crystal's structure and ground state.", "Without spin–orbit coupling, a narrow gap in r²SCAN of a compound of Sb, Te, Hg or Tl can be too wide as well as too narrow."]}, "run_times": {"this_property": ["HSE06 single point with band energies (18 atoms, 63 k-points, bands at 8 k-points): 88 s on 16 vCPUs (AMD EPYC).", "r²SCAN single point with independent-particle optics (18 atoms, 5×5×5 k-mesh, 243 bands, k·p interpolation between the k-points): 2.0 min on 16 vCPUs (AMD EPYC).", "r²SCAN single point with independent-particle optics (18 atoms, 5×5×5 k-mesh, 1 k-point for the optics, 75 empty bands): 57 s on 16 vCPUs (AMD EPYC).", "Together these used 70 vCPU-minutes."]}}